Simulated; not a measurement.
{"formula": "AgSbS2", "space_group": "P2/c", "property": "orbital make-up of the electronic states", "method": {"name": "r²SCAN, with Löwdin's projections of the states", "program": "our DFT code", "known_error": "In our tests on 61 crystals, our DFT code and VASP agreed within 0.05 eV on a centre and 1 point on a share nine times in ten, but another choice of orbitals often changes a share by 10 to 60% of itself, and typically moves a centre by 0.1 eV, or by 0.3 for an early metal's d and 0.7 for a metal's p."}, "notes": ["Our DFT code projects the states on free atoms' orbitals, made orthogonal by Löwdin's method, and our own script averages over energy, so counts and shares are approximate.", "A shell's centre is the mean energy of the middle 80% of its filled states, over all its element's atoms, and its marks are the means around their 10% and 90% points. Its count includes its share of the bonds, so a formally empty shell has one too.", "Energies are from the valence-band top, and states are counted down to −12 eV, or −17 for Sb 5s, Sb 5p and S 3p. A shell may have gaps between its marks, so its centre is a mean and needn't be a level. Weight in a distant band can pull a mark far out, and the centre too.", "The shares of the highest filled and the lowest empty state are means over any states that are degenerate with them. Those within 0.3 eV can differ, since a flatter band nearby can outweigh that state.", "The rest of the states lies in shells that aren't named, such as most elements' outer s, or in no orbital, as between the atoms. Most metals' empty p shells aren't projected on, so their neighbours' counts and shares take in part of that weight.", "These states are calculated without spin–orbit coupling, which would split Sb 5p.", "The remaining notes are on the crystal's structure and ground state.", "r²SCAN puts Cu's and Ag's filled d levels too high, so such a compound's gap is typically 0.6 to 1.1 eV too narrow, and can close."], "caution": "The crystal's structure or ground state is in some doubt; see the notes after the results.", "values": {"filled_shells": {"Ag 4d": {"electrons_per_atom": 9.9, "centre_eV": -3.2, "lower_mark_eV": -4.3, "upper_mark_eV": -1.7}, "Sb 5s": {"electrons_per_atom": 1.8, "centre_eV": -8.66, "lower_mark_eV": -14.2, "upper_mark_eV": -2.0}, "Sb 5p": {"electrons_per_atom": 2.4, "centre_eV": null, "lower_mark_eV": null, "upper_mark_eV": -1.3}, "S 3p": {"electrons_per_atom": 4.7, "centre_eV": -3.2, "lower_mark_eV": -6.1, "upper_mark_eV": -0.8}}, "shares_within_0.3_eV_of_the_valence_band_top_percent": {"S 3p": 63, "Ag 4d": 19, "Sb 5p": 9, "Sb 5s": 6, "the rest": 3}, "shares_within_0.3_eV_of_the_conduction_band_bottom_percent": {"Sb 5p": 53, "S 3p": 24, "Sb 5s": 5, "Ag 4d": 3, "the rest": 14}, "shares_of_the_highest_filled_state_percent": {"S 3p": 57, "Sb 5p": 20, "Ag 4d": 12, "Sb 5s": 7, "the rest": 3}, "shares_of_the_lowest_empty_state_percent": {"Sb 5p": 57, "S 3p": 21, "Ag 4d": 4, "Sb 5s": 2, "the rest": 16}}, "structure": {"cell": {"a": 5.667, "b": 5.777, "c": 12.194, "beta": 116.35}, "sites": [["Ag", "4g", 0.1257, 0.2238, 0.1271], ["Sb", "4g", 0.3909, 0.2622, 0.8772], ["S", "4g", 0.1754, 0.2365, 0.6244], ["S", "4g", 0.3606, 0.3137, 0.3703]], "relaxed_in": "r²SCAN", "starting_structure": "a calculated one from the Alexandria database"}, "ground_state": {"method": "r²SCAN", "program": "our DFT code", "energy_above_hull_meV_per_atom": 32, "magnetic_order": "none"}, "notes_on_the_results": {"notes": ["Part of Sb 5p lies far down, among the s bands, which pull its lower mark down to −12.7 eV, and can pull its centre too, which comes out at −4.74 eV, so neither is given as a value.", "The remaining notes are on the crystal's structure and ground state.", "The crystal lies 32 meV per atom above another structure of this formula, a measured one (COD 9002733) in space group C2/c."]}, "run_times": {"this_property": ["Our DFT code, r²SCAN single point with density of states (16 atoms, 75 k-points, 500-point k-mesh for the density of states): 19 s on 16 vCPUs (AMD EPYC)."]}}